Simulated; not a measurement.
{"formula": "Cs3Sb2Br9", "space_group": "P-3m1", "property": "phonon spectrum", "method": {"name": "harmonic phonons by finite displacements in r²SCAN+rVV10", "program": "The DFT code for the forces and phonopy 4.13 for the dynamical matrices, with our own scripts for the force constants, their interpolation and the sums", "known_error": "In our tests of r²SCAN on insulators without moments, the highest optical frequency at Γ, without any longitudinal shift, was typically 1.3% from the measured one (91 crystals) and the entropy at 298 K 1.2% (62), with nine in ten within about 6 and 4%, but one soft polar mode was 30% too low. Those tests had phonopy's usual interpolation, and not this one, which hasn't been tested against measurement. It's least sure for the softest sound waves, which it can make too stiff or too soft, and so for the displacements, above all in layers, chains or molecules."}, "notes": ["The force constants are from frozen waves at 4 distinct wavevectors, on a superlattice that is at least 15 Å across.", "The LO–TO splitting is from Born charges and ε∞ found by perturbation theory with r²SCAN.", "The sums over the modes are given whether or not the crystal survives to each temperature, and leave out anharmonicity and thermal expansion.", "An instability between the calculated wavevectors could be missed, as could a weak one to a uniform strain.", "The Debye temperature is that of a Debye spectrum with the same mean frequency, and can lie far from the usual one, which rests on the sound waves.", "The values leave out spin–orbit coupling.", "The remaining notes are on the crystal's structure and ground state.", "The gap of a halide in r²SCAN+rVV10 is typically 25 to 35% too narrow, by our tests.", "With spin–orbit coupling a gap in r²SCAN+rVV10 is usually too narrow, so it needn't be nearer the real one than the gap without."], "structure": {"cell": {"a": 7.829, "c": 9.668}, "sites": [["Cs", "1a", 0, 0, 0], ["Cs", "2d", "1/3", "2/3", 0.3305], ["Sb", "2d", "1/3", "2/3", 0.8087], ["Br", "3e", 0.5, 0, 0], ["Br", "6i", 0.1676, 0.8324, 0.6602]], "relaxed_in": "r²SCAN+rVV10", "starting_structure": "a measured one from the Crystallography Open Database"}, "values": {"has_imaginary_modes": false, "highest_frequency_cm-1": 210, "optical_frequencies_at_gamma_cm-1": [26, 26, 28, 31, 31, 34, 39, 42, 42, 42, 42, 42, 46, 46, 47, 55, 56, 56, 70, 72, 72, 75, 75, 76, 77, 77, 82, 89, 89, 107, 126, 126, 149, 174, 174, 178, 180, 180, 210], "frequencies_at_zone_boundary_cm-1": {"A": [16, 16, 20, 20, 20, 28, 28, 31, 41, 41, 41, 44, 45, 45, 46, 49, 50, 51, 51, 56, 56, 63, 67, 67, 68, 68, 79, 80, 80, 84, 93, 93, 105, 123, 123, 165, 165, 169, 189, 189, 207, 208], "M": [21, 23, 28, 29, 33, 37, 38, 39, 41, 42, 42, 43, 47, 47, 48, 49, 51, 54, 56, 56, 58, 59, 60, 64, 67, 72, 75, 77, 77, 83, 92, 97, 100, 123, 140, 143, 166, 174, 180, 187, 197, 206], "L": [24, 28, 30, 32, 32, 34, 36, 38, 39, 42, 42, 42, 43, 45, 46, 49, 53, 55, 56, 56, 58, 59, 67, 69, 70, 72, 76, 76, 76, 80, 89, 97, 102, 126, 132, 145, 173, 176, 176, 180, 193, 207]}, "dispersion_cm-1": {"(ζ, 0, 0)": {"ζ = 0": [0, 0, 0, 26, 27, 28, 31, 31, 34, 39, 42, 42, 42, 42, 42, 46, 47, 52, 55, 56, 56, 70, 73, 73, 75, 75, 76, 77, 78, 82, 89, 89, 107, 126, 147, 149, 174, 178, 180, 180, 206, 210], "ζ = 1/4*": [16, 17, 23, 28, 31, 32, 35, 37, 40, 41, 41, 41, 42, 43, 45, 47, 48, 51, 55, 57, 57, 65, 67, 68, 72, 75, 76, 77, 78, 82, 90, 91, 103, 125, 143, 146, 170, 175, 183, 185, 200, 206], "ζ = 1/2": [21, 23, 28, 29, 33, 37, 38, 39, 41, 42, 42, 43, 47, 47, 48, 49, 51, 54, 56, 56, 58, 59, 60, 64, 67, 72, 75, 77, 77, 83, 92, 97, 100, 123, 140, 143, 166, 174, 180, 187, 197, 206]}, "(ζ, ζ, 0)": {"ζ = 0": [0, 0, 0, 26, 27, 28, 31, 31, 34, 39, 42, 42, 42, 42, 42, 46, 47, 52, 55, 56, 56, 70, 73, 73, 75, 75, 76, 77, 78, 82, 89, 89, 107, 126, 147, 149, 174, 178, 180, 180, 206, 210], "ζ = 1/3*": [26, 28, 28, 33, 35, 35, 38, 40, 40, 41, 44, 44, 45, 45, 49, 50, 54, 54, 56, 56, 58, 58, 63, 63, 69, 69, 74, 79, 80, 80, 92, 97, 97, 121, 142, 142, 176, 176, 178, 186, 186, 206], "ζ = 1/2": [21, 23, 28, 29, 33, 37, 38, 39, 41, 42, 42, 43, 47, 47, 48, 49, 51, 54, 56, 56, 58, 59, 60, 64, 67, 72, 75, 77, 77, 83, 92, 97, 100, 123, 140, 143, 166, 174, 180, 187, 197, 206]}, "(0, 0, ζ)": {"ζ = 0": [0, 0, 0, 26, 26, 28, 31, 31, 34, 39, 42, 42, 42, 42, 42, 46, 46, 55, 56, 56, 56, 70, 73, 73, 75, 75, 77, 77, 77, 82, 89, 89, 107, 126, 126, 168, 174, 174, 180, 180, 206, 210], "ζ = 1/4*": [11, 11, 22, 22, 22, 24, 30, 30, 35, 41, 41, 42, 44, 45, 45, 48, 48, 54, 54, 56, 56, 66, 69, 69, 71, 71, 78, 79, 79, 83, 91, 91, 106, 125, 125, 169, 169, 169, 185, 185, 206, 209], "ζ = 1/2": [16, 16, 20, 20, 20, 28, 28, 31, 41, 41, 41, 44, 45, 45, 46, 49, 50, 51, 51, 56, 56, 63, 67, 67, 68, 68, 79, 80, 80, 84, 93, 93, 105, 123, 123, 165, 165, 169, 189, 189, 207, 208]}}, "density_of_states": {"bin_width_cm-1": 20, "percent_of_modes": [1, 19, 30, 19, 7, 2, 4, 3, 6, 5, 3]}, "mean_frequency_cm-1": 79, "mean_frequency_by_element_cm-1": {"Cs": 42, "Sb": 121, "Br": 82}, "debye_temperature_of_the_mean_frequency_K": 151, "widest_gap_cm-1": 14, "branch_groups": [{"branches": 33, "range_cm-1": [0, 107], "kinetic_energy_percent": {"Br": 64, "Cs": 27}}, {"branches": 9, "range_cm-1": [121, 210], "kinetic_energy_percent": {"Br": 65, "Sb": 34}}], "zero_point_energy_meV_per_atom": 14.7, "vibrational_free_energy_meV_per_atom": {"50 K": 12, "100 K": 0, "200 K": -38, "298 K": -89, "600 K": -288, "1000 K": -613}, "vibrational_entropy_J_per_K_mol_atoms": {"50 K": 14.8, "100 K": 28.4, "200 K": 44.4, "298 K": 54.1, "600 K": 71.4, "1000 K": 84.1}, "isochoric_heat_capacity_J_per_K_mol_atoms": {"50 K": 16.9, "100 K": 21.8, "200 K": 24.0, "298 K": 24.5, "600 K": 24.8, "1000 K": 24.9}, "isochoric_specific_heat_at_298_K_J_per_g_K": 0.252, "mean_on_site_force_constant_N_per_m": {"Cs": 15, "Sb": 131, "Br": 43}, "rms_displacement_along_one_axis_at_298_K_Å": {"Cs": 0.199, "Sb": 0.129, "Br": 0.194}, "rms_displacement_along_one_axis_at_0_K_Å": {"Cs": 0.057, "Sb": 0.041, "Br": 0.061}, "rms_displacement_by_axis_at_298_K_Å": {"Cs": {"c": 0.204, "perpendicular to c": 0.197}, "Sb": {"c": 0.125, "perpendicular to c": 0.131}, "Br": {"c": 0.195, "perpendicular to c": 0.194}}}, "measured": ["Measured: highest zone-centre phonon 210 cm⁻¹ (layered vacancy-ordered perovskite, powder, 300 K, Raman spectroscopy).", "Measured: highest zone-centre phonon 210.9 cm⁻¹ (trigonal layered halide perovskite, powder, Raman scattering)."], "ground_state": {"method": "r²SCAN+rVV10", "program": "dft", "energy_above_hull_meV_per_atom": 0, "magnetic_order": "none"}, "notes_on_the_results": {"notes": ["For the interpolation, each force constant, apart from the dipoles' part, which is summed by Ewald's method, is shared among its pair's periodic images, with weights that fall as the seventh power of their distance, and the shares are then adjusted to meet Born and Huang's conditions of rotational invariance and zero stress. That leaves the modes at the superlattice's own wavevectors as they were calculated.", "The optical frequencies at Γ are without the shift of the longitudinal modes, which takes none above the highest.", "The zone's boundary is listed only where a wave doubles the cell. The softest mode there has 71% of its kinetic energy on Br and 21% on Cs. Br moves furthest.", "The dispersion's lines are in the reciprocal axes of the conventional cell, and run from Γ up to the wave that doubles the primitive cell. A point with * is interpolated, which is least sure for the lowest branches, and can make a real mode imaginary, or an imaginary one real. At ζ = 0 the longitudinal modes have their shift for that direction."]}, "run_times": {"this_property": ["r²SCAN+rVV10 single point (14 atoms, 4×4×4 k-mesh): 16 s on 4 vCPUs (AMD EPYC).", "r²SCAN+rVV10 single point, 47 runs: from 10 s (14 atoms, 4×4×4 k-mesh) to 31 s (28 atoms, 32 k-points) on 16 vCPUs (AMD EPYC), summing to 17 min.", "r²SCAN DFPT permittivity and Born charges with their ground state (14 atoms, 36 k-points, further k-points of its own for the field's response): 20 s on 16 vCPUs (AMD EPYC).", "phonopy, phonon spectrum and thermal properties from given force constants (14 atoms): 3 s on 4 vCPUs (AMD EPYC).", "phonopy, phonon spectrum and thermal properties from given force constants (14 atoms): 13 s on 1 vCPU (Intel Xeon).", "phonopy, phonon density of states from given force constants (14 atoms): 4 s on 1 vCPU (Intel Xeon).", "phonopy, phonon dispersion from given force constants (14 atoms): 1 s on 1 vCPU (Intel Xeon).", "Together these used 4.6 vCPU-hours."]}}